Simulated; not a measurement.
{"material": "amorphous Y₀.₆Zn₀.₄O₁.₃ on GaN", "family": "amorphous insulators on GaN and silicon carbide", "design": {"channel": "GaN", "host": "Y", "guest": "Zn", "share": 0.4, "nitrogen": 0}, "what": "one cell of amorphous Y₀.₆Zn₀.₄O₁.₃", "formula": "Y28Zn19O61", "method": "Quenched from the melt with the learned potential PET-MAD, which also gave the vibrations, and relaxed with its cell in r²SCAN (our DFT code). The gap with vibrations is from one snapshot, so its difference from the gap at rest is noisy. A gap is at Γ. It passes over one filled level for every 20 anions, and up to as many empty ones that are spread over fewer than ten atoms. The optical permittivity is from r²SCAN in VASP.", "check_against_measurements": {"summary": "Barriers for holes were compared with 18 photoemission values from three groups, mostly of simple oxides on GaN. A change of insulator within one group's values was 0.63 eV off, against 1.03 eV for predicting no change, but among the metal oxides alone it was hardly better than predicting no change. Barriers for electrons failed the same check (1.6 eV off, no better than no change), and oxynitrides, the interface's own dipole and the other properties are unchecked.", "properties": {"barrier for holes": {"bar": "missed, with an error in a change of 0.63 eV, where 0.5 was allowed and predicting no change gives 1.03", "least_change_taken_as_resolved": "0.65 eV"}}, "failed": {"barrier for electrons": "an error in a change of 1.63 eV, against a bar of 0.50 and 1.60 for predicting no change"}}, "known_limit": "Against 12 measured cases on GaN and SiC, ten of this method's conduction edges were within about 0.8 eV, as often high as low. MgO's was about 3 eV too low, and that of an oxide of Al and Ti 1.5 eV too high. So a change in the barrier for electrons between insulators was no better than predicting none.", "caveats": ["By our own rule, a cell is partly crystallised if its cations' strongest Bragg peak is over half a perfect crystal's. Glassy ones have 0.15 to 0.4 of it, and some lie between.", "The hybrid's gaps of these glasses can miss those of real films by about 2 eV either way. Silica's is 9.9 eV against a measured 8.9 (Afanas'ev and Stesmans, 2000), and MgO's barriers on GaN are 2.3 eV for holes and 0.1 for electrons, against a measured 1.2 and 2.8 (Supardan and colleagues, 2019)."], "quench_ps": 14.4, "partly_crystallised": false, "density_g_cm3": 5.075, "optical_permittivity_zz": 3.833, "gap_ev": {"r2scan": 3.042, "hse06": 4.147, "dielectric_dependent_pbe0": 4.98, "dielectric_dependent_pbe0_with_vibrations": 4.693}, "cations": {"Y": {"anions_around": 6.071, "median_bond_angstrom": 2.277}, "Zn": {"anions_around": 3.737, "median_bond_angstrom": 1.961}}, "largest_force_left_ev_angstrom": 0.048, "structure_from_learned_potential": {"lattice_angstrom": [[11.545, 0.0, 0.0], [0.0, 11.545, 0.0], [0.0, 0.0, 11.545]], "sites_fractional": [["Zn", 0.7512, 0.0892, 0.5837], ["Y", 0.7937, 0.5753, 0.841], ["Zn", 0.0408, 0.5205, 0.9546], ["O", 0.9313, 0.7676, 0.1791], ["Y", 0.0761, 0.0388, 0.7497], ["O", 0.1308, 0.2237, 0.6729], ["Y", 0.8904, 0.3168, 0.4198], ["Zn", 0.5969, 0.6438, 0.7006], ["O", 0.3906, 0.1458, 0.8756], ["O", 0.0503, 0.444, 0.8167], ["O", 0.087, 0.0502, 0.1712], ["Y", 0.6201, 0.6907, 0.2259], ["O", 0.4852, 0.8675, 0.7905], ["O", 0.6125, 0.786, 0.5794], ["O", 0.9192, 0.2787, 0.1065], ["O", 0.7355, 0.2681, 0.3094], ["Zn", 0.3471, 0.4328, 0.1534], ["Zn", 0.9721, 0.0695, 0.3039], ["Y", 0.2864, 0.9971, 0.9548], ["Y", 0.8557, 0.5783, 0.5017], ["Y", 0.953, 0.3074, 0.7221], ["Y", 0.5833, 0.4933, 0.0302], ["O", 0.4082, 0.4147, 0.9872], ["O", 0.8534, 0.2199, 0.5779], ["Zn", 0.5602, 0.666, 0.4868], ["O", 0.4494, 0.6152, 0.6214], ["O", 0.7429, 0.7763, 0.8482], ["Y", 0.3501, 0.7689, 0.7031], ["Y", 0.5899, 0.4107, 0.3421], ["O", 0.7716, 0.382, 0.7687], ["O", 0.7646, 0.6151, 0.0308], ["O", 0.523, 0.8185, 0.3296], ["O", 0.425, 0.8777, 0.0288], ["O", 0.4741, 0.3605, 0.4825], ["O", 0.9805, 0.4408, 0.573], ["Zn", 0.6993, 0.3296, 0.6139], ["O", 0.0429, 0.2048, 0.3734], ["Y", 0.3433, 0.7156, 0.3631], ["O", 0.1988, 0.3501, 0.2109], ["Y", 0.1074, 0.7636, 0.8384], ["Y", 0.8533, 0.7944, 0.0029], ["O", 0.1438, 0.7093, 0.3583], ["O", 0.6086, 0.1878, 0.6218], ["O", 0.592, 0.5863, 0.8575], ["O", 0.9602, 0.6616, 0.904], ["Y", 0.3188, 0.7143, 0.0629], ["Y", 0.1083, 0.8483, 0.2089], ["O", 0.9725, 0.8795, 0.7606], ["O", 0.9186, 0.1544, 0.8325], ["O", 0.9537, 0.482, 0.3368], ["O", 0.1616, 0.8244, 0.0196], ["Y", 0.148, 0.4979, 0.6501], ["Zn", 0.7608, 0.3183, 0.1516], ["O", 0.9187, 0.7585, 0.5215], ["O", 0.3097, 0.8311, 0.5209], ["O", 0.4828, 0.3437, 0.1943], ["O", 0.1216, 0.0001, 0.5691], ["O", 0.5088, 0.589, 0.3575], ["O", 0.6743, 0.8374, 0.1011], ["O", 0.5957, 0.0897, 0.1487], ["Zn", 0.3513, 0.4951, 0.8551], ["Y", 0.5721, 0.7788, 0.9386], ["Zn", 0.1286, 0.1633, 0.5133], ["O", 0.3494, 0.0998, 0.1285], ["Y", 0.0993, 0.815, 0.5186], ["Y", 0.9845, 0.1217, 0.02], ["Y", 0.7993, 0.8291, 0.6657], ["O", 0.8524, 0.9879, 0.9994], ["O", 0.7602, 0.9512, 0.4901], ["O", 0.2426, 0.5083, 0.4808], ["O", 0.2965, 0.6547, 0.873], ["O", 0.7745, 0.6736, 0.3426], ["O", 0.3116, 0.4029, 0.7198], ["Y", 0.8515, 0.8504, 0.357], ["Zn", 0.2896, 0.9951, 0.5442], ["Y", 0.53, 0.0539, 0.7587], ["Zn", 0.0487, 0.3609, 0.1475], ["O", 0.0248, 0.9188, 0.3657], ["O", 0.3018, 0.8393, 0.2287], ["O", 0.6664, 0.3249, 0.0169], ["Zn", 0.6778, 0.1119, 0.306], ["O", 0.7655, 0.627, 0.6627], ["O", 0.693, 0.4928, 0.2016], ["O", 0.1361, 0.1017, 0.9203], ["O", 0.6351, 0.1288, 0.8998], ["O", 0.2825, 0.1256, 0.4212], ["Y", 0.4576, 0.181, 0.4951], ["Y", 0.1473, 0.5206, 0.3205], ["Y", 0.8715, 0.5814, 0.1926], ["Zn", 0.7883, 0.045, 0.8541], ["O", 0.3761, 0.1001, 0.6435], ["O", 0.2263, 0.9087, 0.788], ["O", 0.293, 0.5849, 0.2084], ["O", 0.5429, 0.0515, 0.3864], ["O", 0.7168, 0.9924, 0.7192], ["O", 0.8171, 0.0232, 0.2583], ["Y", 0.4618, 0.9566, 0.2023], ["Y", 0.4939, 0.2131, 0.0387], ["O", 0.0431, 0.5243, 0.1144], ["O", 0.1561, 0.6868, 0.6667], ["Y", 0.2191, 0.1653, 0.2502], ["Zn", 0.7273, 0.9993, 0.1095], ["Zn", 0.2962, 0.2276, 0.7501], ["Zn", 0.7111, 0.2686, 0.8668], ["Zn", 0.5959, 0.908, 0.4611], ["Zn", 0.3859, 0.4667, 0.5672], ["O", 0.5024, 0.6564, 0.0809], ["O", 0.7309, 0.4319, 0.4865]]}, "structure_after_r2scan": {"lattice_angstrom": [[11.53, 0.097, -0.131], [0.097, 11.545, -0.087], [-0.131, -0.087, 11.575]], "sites_fractional": [["Zn", 0.7499, 0.09, 0.5837], ["Y", 0.7975, 0.5742, 0.8358], ["Zn", 0.041, 0.5236, 0.956], ["O", 0.932, 0.7637, 0.1815], ["Y", 0.0751, 0.038, 0.7499], ["O", 0.13, 0.2245, 0.6749], ["Y", 0.8919, 0.3173, 0.4219], ["Zn", 0.5975, 0.6462, 0.7002], ["O", 0.3907, 0.1475, 0.8758], ["O", 0.046, 0.4466, 0.8161], ["O", 0.0836, 0.0483, 0.1737], ["Y", 0.6168, 0.6916, 0.23], ["O", 0.4805, 0.8741, 0.7968], ["O", 0.6063, 0.7925, 0.5829], ["O", 0.918, 0.28, 0.1038], ["O", 0.7363, 0.2695, 0.3081], ["Zn", 0.3489, 0.4328, 0.1525], ["Zn", 0.9716, 0.068, 0.3047], ["Y", 0.2941, 0.9982, 0.9491], ["Y", 0.8552, 0.5787, 0.4999], ["Y", 0.9512, 0.3066, 0.7234], ["Y", 0.5903, 0.4969, 0.0227], ["O", 0.4122, 0.4178, 0.9889], ["O", 0.8525, 0.2195, 0.5768], ["Zn", 0.5603, 0.6692, 0.4903], ["O", 0.4505, 0.6163, 0.6191], ["O", 0.7422, 0.7758, 0.8487], ["Y", 0.35, 0.769, 0.7035], ["Y", 0.5887, 0.4119, 0.3411], ["O", 0.7693, 0.3812, 0.7707], ["O", 0.7745, 0.6041, 0.024], ["O", 0.5216, 0.8224, 0.3311], ["O", 0.4245, 0.8762, 0.0339], ["O", 0.4776, 0.3633, 0.4819], ["O", 0.9766, 0.4382, 0.575], ["Zn", 0.6983, 0.3311, 0.6118], ["O", 0.0421, 0.2043, 0.374], ["Y", 0.344, 0.7197, 0.3618], ["O", 0.1987, 0.3502, 0.2096], ["Y", 0.1084, 0.7637, 0.8365], ["Y", 0.8565, 0.7899, 0.0035], ["O", 0.1472, 0.7093, 0.3587], ["O", 0.608, 0.1903, 0.6225], ["O", 0.5932, 0.5906, 0.8552], ["O", 0.9622, 0.6633, 0.8973], ["Y", 0.3194, 0.7147, 0.0635], ["Y", 0.1071, 0.8475, 0.2083], ["O", 0.9723, 0.8811, 0.7575], ["O", 0.9157, 0.1548, 0.8339], ["O", 0.9559, 0.4802, 0.3371], ["O", 0.1569, 0.8178, 0.02], ["Y", 0.1463, 0.4944, 0.6506], ["Zn", 0.7605, 0.3184, 0.1524], ["O", 0.9201, 0.7572, 0.5217], ["O", 0.3096, 0.8311, 0.5224], ["O", 0.4787, 0.3356, 0.1998], ["O", 0.123, 0.0009, 0.5703], ["O", 0.5091, 0.5921, 0.3593], ["O", 0.6812, 0.8296, 0.1024], ["O", 0.5939, 0.0848, 0.1471], ["Zn", 0.3531, 0.4958, 0.8555], ["Y", 0.5719, 0.7804, 0.9403], ["Zn", 0.1292, 0.1622, 0.5139], ["O", 0.3462, 0.1008, 0.1268], ["Y", 0.1002, 0.8146, 0.5191], ["Y", 0.9829, 0.1188, 0.0203], ["Y", 0.7994, 0.829, 0.6656], ["O", 0.8531, 0.9839, 0.0007], ["O", 0.7604, 0.9489, 0.4915], ["O", 0.2366, 0.4978, 0.4829], ["O", 0.3014, 0.6572, 0.8719], ["O", 0.775, 0.6738, 0.3421], ["O", 0.3133, 0.403, 0.7195], ["Y", 0.8521, 0.8501, 0.3566], ["Zn", 0.2907, 0.9962, 0.5433], ["Y", 0.5315, 0.0558, 0.7576], ["Zn", 0.0472, 0.3619, 0.1459], ["O", 0.0248, 0.9173, 0.3667], ["O", 0.3006, 0.8407, 0.228], ["O", 0.6633, 0.3219, 0.0184], ["Zn", 0.6765, 0.1145, 0.3038], ["O", 0.7636, 0.6291, 0.6585], ["O", 0.6894, 0.4958, 0.1999], ["O", 0.1346, 0.0948, 0.9239], ["O", 0.6366, 0.1283, 0.9002], ["O", 0.2821, 0.1244, 0.4198], ["Y", 0.457, 0.1841, 0.4949], ["Y", 0.1491, 0.5212, 0.3189], ["Y", 0.8701, 0.5799, 0.1938], ["Zn", 0.7883, 0.0424, 0.8555], ["O", 0.3772, 0.1038, 0.6423], ["O", 0.225, 0.907, 0.7868], ["O", 0.2947, 0.5857, 0.2082], ["O", 0.5441, 0.0563, 0.3855], ["O", 0.7165, 0.993, 0.7174], ["O", 0.8156, 0.0218, 0.2602], ["Y", 0.4576, 0.9612, 0.2053], ["Y", 0.4937, 0.2147, 0.0406], ["O", 0.0423, 0.5252, 0.1155], ["O", 0.1585, 0.6845, 0.6651], ["Y", 0.2167, 0.1659, 0.2491], ["Zn", 0.7276, 0.9937, 0.1101], ["Zn", 0.2965, 0.2293, 0.7485], ["Zn", 0.7141, 0.2674, 0.8694], ["Zn", 0.5962, 0.9114, 0.4617], ["Zn", 0.3854, 0.4675, 0.5668], ["O", 0.5052, 0.6568, 0.0793], ["O", 0.7308, 0.4331, 0.4862]]}, "run_times": ["r²SCAN and HSE06 on the channel's crystal in our DFT code (4 atoms): 11 s on 16 vCPUs (Intel Xeon).", "melt, quench and vibrations of the glass with PET-MAD, 6 runs (108 atoms): 1,004 to 2,085 s each on 4 vCPUs (AMD EPYC, Intel Xeon).", "r²SCAN relaxation of the glass in our DFT code, 6 runs (108 atoms): 96 to 757 s each on 16 vCPUs (AMD EPYC, Intel Xeon).", "levels of the glass in our DFT code, once with HSE06 and twice with dielectric-dependent PBE0, 6 runs (108 atoms): 250 to 491 s each on 16 vCPUs (AMD EPYC, Intel Xeon).", "melt and quench of the insulator on the channel with PET-MAD, 10 runs (292 atoms): 1,093 to 6,778 s each on 16 vCPUs (AMD EPYC, Intel Xeon).", "r²SCAN relaxation of the stack in our DFT code, 10 runs (382 atoms): 289 to 1,125 s each on 16 vCPUs (AMD EPYC, Intel Xeon)."]}